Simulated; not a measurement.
{"title": "Dissociative adsorption, on bare Pd(111): WF₆ dissociates at its bond to F", "sort": "dissociative adsorption", "process": "Steps of this sort occur in chemical vapour and atomic layer deposition. These molecules and this surface are one of many combinations that were calculated for comparison, and need not be a working process.", "equation": "WF₆ → WF₅* + F*", "notation": "A star marks what is bound to the surface.", "surface": "bare Pd(111)", "molecules": ["WF₆, tungsten hexafluoride"], "series": [{"series": "on several surfaces: WF₆ dissociates at its bond to F", "what_changes": "the surface", "here": "bare Pd(111)"}, {"series": "on bare Pd(111): WL₆ dissociates at its bond to L", "what_changes": "the ligand L", "here": "F"}], "method": {"slab": "The slab was cut from the bulk crystal, with 4 atomic layers. The lowest 2 are held at the bulk's places. The cell has r²SCAN+rVV10's own lattice constants. For this record DFT relaxed all but the 32 held atoms of the slab's 64 (Pd₆₄), in a periodic cell of 11.00 by 11.00 Å at 120° (1.05 nm²) that is 25 Å high.", "dft": "Plane-wave PAW DFT in our DFT code, with a cutoff of 570 eV (around which the plane waves fade out), a 3×3 mesh of k-points shifted from Γ by 0.5 and 0.5 of a step, Gaussian smearing of 0.2 eV and a dipole correction. Each gas is one molecule in a box, at the same cutoff. Structures were converged on r²SCAN+rVV10's own forces, to 0.03 eV/Å unless a doubt says otherwise, by our optimiser, in which a learned potential only chooses the next point. Each energy is then a single point with a search for lower electronic states, magnetic ones included. That search keeps the metal's magnetic order.", "search": "Paths were searched with the potential PET-MAD (PET-MAD-S 1.6, learned from r²SCAN without spin), with D3(BJ) added. From 6 choices of reacting atoms it relaxed 218 poses with the bonds half made, tried to climb from 32 of them to saddles, and drove the bonds from 20 other starts, and found 45 paths, repeats included. The choices were of these sorts: over one Pd atom; with the molecule's W brought to a Pd atom bonded to nine Pd, and its F to a Pd atom bonded to nine Pd; with only the ligand brought to a Pd atom bonded to nine Pd. A second learned potential made 172 further searches for saddles and relaxed 200 poses of the adsorbed gas. The path that is given began as the second potential's proposal. 9 of the lowest paths were then tried in DFT. The record gives one that runs downhill from the gas if there is one, and otherwise the lowest, preferring those without side reactions. Each saddle has a negative curvature in DFT, and was followed down on both sides. A lower path, or another reaction altogether, may exist. Any barrier between the gas and the path's start wasn't searched for in DFT.", "zero_point_terms": "They are harmonic, from the vibrations of 9 atoms at and around the reacting bonds, with all the others held. Each is for r²SCAN+rVV10's own states, and needn't suit a method whose value is between others."}, "known_errors": ["This sort of step missed our check against measurements. Against 10 barriers from the gas to the dissociation of H₂, CH₄ and NH₃ on elemental metals, derived from experiments, r²SCAN+rVV10 was off by 0.34 eV on average (55% of their mean size), and too low in 9. Of 24 differences over 0.3 eV between those cases, r²SCAN+rVV10 had the right sign in 24, and was off by 0.26 eV (35%) on average. Most of the references are for a rigid face, where ours relaxes. That of H₂ on Ru is on the way in from the gas, where ours is a later saddle. No precursor was checked.", "In 97 random steps of this kind, searched with one potential, a second search with twice the tries found a path more than 0.1 eV lower, or one with no barrier, in 16, where barriers averaged 0.9 eV. Three slower ones hadn't ended, and neither search can find a mechanism that wasn't among its routes.", "On our structures, mostly of non-metals, VASP's single points repeated 133 of r²SCAN+rVV10's barriers to 0.008 eV on average (1% of their mean size), and 159 reaction energies to 0.012 eV (1%). A finer k-mesh moved such values by under 0.01 eV on average (under 1%), and by 0.17 eV at most.", "Energies are electronic ones, extrapolated to no smearing, with no zero-point, thermal or entropy terms and no spin–orbit coupling. They hold for this slab and coverage, and the slab's size wasn't varied for this case."], "doubts": ["Some of these results are doubtful; see the notes after them."], "reacting_bonds": {"site_and_mechanism": "with the molecule's W brought to a Pd atom bonded to nine Pd, and its F to a Pd atom bonded to nine Pd", "bonds_to_break": ["W65–F66"], "pairs_that_the_search_drew_together": ["W65–Pd53", "F66–Pd52"]}, "outcome": "One saddle was found on the path.", "values": [{"quantity": "barrier", "definition": "The energy of the saddle less that of the adsorbed complex. The path itself starts 0.24 eV above the latter, and no barrier between those two was calculated.", "eV": {"r²SCAN+rVV10": 0.98, "rev-vdW-DF2": 1.35, "RPBE": 2.05}, "agreement": "The slab's 2 methods with dispersion span 0.37 eV, or 38% of r²SCAN+rVV10's value.", "zero_point_term_to_add_eV": {"r²SCAN+rVV10": -0.01}}, {"quantity": "saddle's energy from the gas", "definition": "The energy of the saddle less that of the reactants apart. It's negative where the saddle lies below the gas's level.", "eV": {"r²SCAN+rVV10": 0.41, "rev-vdW-DF2": 1.05, "RPBE": 2.44}, "zero_point_term_to_add_eV": {"r²SCAN+rVV10": -0.03}}, {"quantity": "reverse barrier", "definition": "The energy of the saddle less that of the path's end.", "eV": {"r²SCAN+rVV10": 0.27, "rev-vdW-DF2": 0.32, "RPBE": 0.35}, "agreement": "The slab's 2 methods with dispersion span 0.05 eV, or 19% of r²SCAN+rVV10's value.", "zero_point_term_to_add_eV": {"r²SCAN+rVV10": 0.0}}, {"quantity": "largest rise", "definition": "Each method's own largest rise from one state to a later one, between the reactants and the products, among the states that it calculated. In r²SCAN+rVV10 it's from the adsorbed complex to the saddle.", "eV": {"r²SCAN+rVV10": 0.98, "rev-vdW-DF2": 1.35, "RPBE": 2.44}, "agreement": "The slab's 2 methods with dispersion span 0.37 eV, or 38% of r²SCAN+rVV10's value.", "zero_point_term_to_add_eV": {"r²SCAN+rVV10": -0.01}}, {"quantity": "adsorption energy", "definition": "The energy of the adsorbed complex less that of the reactants apart. It's negative where the gas binds, before it reacts. Only places near the reacting sites were searched.", "eV": {"r²SCAN+rVV10": -0.57, "rev-vdW-DF2": -0.3, "RPBE": 0.39}, "zero_point_term_to_add_eV": {"r²SCAN+rVV10": -0.01}}, {"quantity": "reaction energy", "definition": "The energy of the path's end less that of the reactants apart. It's negative where the step releases energy. The product is the minimum in which this path ends, and may not be the lowest.", "eV": {"r²SCAN+rVV10": 0.14, "rev-vdW-DF2": 0.73, "RPBE": 2.09}, "zero_point_term_to_add_eV": {"r²SCAN+rVV10": -0.03}}, {"quantity": "reaction energy to the lowest product found", "definition": "The same equation's energy, to the lowest product of a separate search over sites and conformers, which a learned potential proposed and DFT relaxed. No path to that product was calculated. This case's series take this value. Its route or site, before it relaxed: with the molecule's W brought to a Pd atom bonded to nine Pd, and its F to a Pd atom bonded to nine Pd. In it W65 is bonded to F68, F70, F66, F69, F71, Pd58, Pd53 and Pd54; F67 is bonded to Pd56, Pd52 and Pd51.", "eV": {"r²SCAN+rVV10": 0.05, "rev-vdW-DF2": 0.66, "RPBE": 1.99}}], "rate_constants": {"about": "log₁₀ of rates in s⁻¹ over one saddle at one site, by harmonic transition-state theory. Each takes its method's energies, and r²SCAN+rVV10's quantum vibrations of the atoms that the zero-point terms cover, with those under 50 cm⁻¹ raised to that. The spread is that of the methods with dispersion. It isn't the whole error, since tunnelling, other paths, anharmonic motion and the other atoms' entropy are left out. None is given where a barrier is too low for the theory, or from a molecule that the method binds by under 3kT. They haven't been checked against measurements, and aren't rates of growth or etching.", "tables": [{"of": "From the gas over the saddle. It's for a free site and an ideal gas at 1 Torr, and holds while adsorbed molecules mostly desorb again. None is given where they would mostly fill the site.", "rates": [{"celsius": 100, "log10_per_second": {"r²SCAN+rVV10": -4.7, "rev-vdW-DF2": -13.3, "RPBE": -32.1}, "spread_in_decades": 8.6}, {"celsius": 200, "log10_per_second": {"r²SCAN+rVV10": -3.4, "rev-vdW-DF2": -10.2, "RPBE": -25.0}, "spread_in_decades": 6.8}, {"celsius": 300, "log10_per_second": {"r²SCAN+rVV10": -2.5, "rev-vdW-DF2": -8.1, "RPBE": -20.4}, "spread_in_decades": 5.6}, {"celsius": 400, "log10_per_second": {"r²SCAN+rVV10": -1.9, "rev-vdW-DF2": -6.6, "RPBE": -17.1}, "spread_in_decades": 4.7}]}, {"of": "From the adsorbed complex over the saddle. The molecule can desorb instead, so this doesn't rank gases by how readily they react.", "rates": [{"celsius": 100, "log10_per_second": {"r²SCAN+rVV10": -1.4, "rev-vdW-DF2": -6.3, "RPBE": null}, "spread_in_decades": 4.9}, {"celsius": 200, "log10_per_second": {"r²SCAN+rVV10": 1.4, "rev-vdW-DF2": -2.5, "RPBE": null}, "spread_in_decades": 3.9}, {"celsius": 300, "log10_per_second": {"r²SCAN+rVV10": 3.2, "rev-vdW-DF2": 0.0, "RPBE": null}, "spread_in_decades": 3.2}, {"celsius": 400, "log10_per_second": {"r²SCAN+rVV10": 4.5, "rev-vdW-DF2": 1.7, "RPBE": null}, "spread_in_decades": 2.8}]}, {"of": "Backwards from the path's end over the saddle.", "rates": [{"celsius": 100, "log10_per_second": {"r²SCAN+rVV10": 8.7, "rev-vdW-DF2": 8.1, "RPBE": 7.6}, "spread_in_decades": 0.6}, {"celsius": 200, "log10_per_second": {"r²SCAN+rVV10": 9.5, "rev-vdW-DF2": 9.0, "RPBE": 8.6}, "spread_in_decades": 0.5}, {"celsius": 300, "log10_per_second": {"r²SCAN+rVV10": 10.0, "rev-vdW-DF2": 9.6, "RPBE": 9.3}, "spread_in_decades": 0.4}, {"celsius": 400, "log10_per_second": {"r²SCAN+rVV10": 10.3, "rev-vdW-DF2": 10.0, "RPBE": 9.7}, "spread_in_decades": 0.3}]}]}, "notes": ["In rev-vdW-DF2 the atoms' moments differ much from r²SCAN+rVV10's in the surface before the step, the saddle, the path's end and the adsorbed complex.", "In RPBE the atoms' moments differ much from r²SCAN+rVV10's in the surface before the step, the saddle, the path's end and the adsorbed complex."], "states": {"about": "All of these are r²SCAN+rVV10's, unless a key names another method. An atom's number is its place in the cell, and a bonded neighbour is any atom within about 1.3 times the sum of the covalent radii, which at a saddle can be a mere contact. Energies count from the surface before the step, with any arriving gas far away. An imaginary wavenumber is from DFT's curvature along a direction that the optimiser's model gave, so its size is a lower limit. Atoms' moments are Hirshfeld's. Where a molecule has no bound empty level, its LUMO is a state of its box. A d band's centre is taken from 10 eV below the Fermi level to 5 eV above. The dipole is the whole cell's, and is positive where its positive end is on top.", "in_order": [{"state": "the surface before the step", "is": "a minimum", "bonded_neighbours_Å": {"Pd52": "9 Pd at 2.75 to 2.76", "Pd53": "9 Pd at 2.75 to 2.76"}, "bader_charges_e": {"Pd52": -0.04, "Pd53": -0.04}, "moments_muB": {"cell": 25.02, "Pd52": 0.33, "Pd53": 0.33}, "work_function_eV": 5.27, "d_band_centres_from_the_fermi_level_eV": {"Pd52": -1.93, "Pd53": -1.94}, "cell's_moment_by_method_muB": {"r²SCAN+rVV10": 25.0, "rev-vdW-DF2": 0.0, "RPBE": 0.0}, "dipole_e_Å": 0.0}, {"state": "the arriving gas", "is": "a molecule of WF₆", "lengths_Å": {"W65–F66": 1.84}, "bonded_neighbours_Å": {"W65": "F71 1.84, F70 1.84, F69 1.84, F66 1.84, F67 1.84, F68 1.84", "F66": "W65 1.84"}, "bader_charges_e": {"W65": 3.51, "F66": -0.58}, "homo_lumo_gap_eV": {"r²SCAN+rVV10": 5.94}}, {"state": "the adsorbed complex", "is": "a minimum off the path, the lowest that was found with the gas whole, which may lie at another site", "energy_eV": -0.57, "lengths_Å": {"W65–F66": 1.87, "F70–Pd58": 2.59, "F68–Pd57": 2.59}, "bonded_neighbours_Å": {"Pd57": "9 Pd at 2.75 to 2.77", "Pd58": "9 Pd at 2.75 to 2.77", "W65": "F67 1.84, F69 1.84, F71 1.84, F66 1.87, F68 1.87, F70 1.87", "F66": "W65 1.87", "F68": "W65 1.87", "F70": "W65 1.87"}, "bader_charges_e": {"Pd57": 0.04, "Pd58": 0.04, "W65": 3.4, "F66": -0.64, "F68": -0.64, "F70": -0.64, "sum over the atoms from the gas": -0.28}, "moments_muB": {"cell": 25.12, "Pd57": 0.35, "Pd58": 0.35, "W65": -0.12, "F66": 0.0, "F68": 0.0, "F70": 0.0}, "work_function_eV": 5.47, "dipole_e_Å": -0.12}, {"state": "the path's start", "is": "a minimum", "energy_eV": -0.32, "lengths_Å": {"W65–F66": 1.89, "W65–Pd53": 4.05, "F66–Pd52": 2.92}, "other_bonds_since_the_reactants": "Pd52–W65 formed"}, {"state": "the saddle", "is": "a saddle", "energy_eV": 0.41, "lengths_Å": {"W65–F66": 2.82, "W65–Pd53": 2.94, "F66–Pd52": 2.52}, "imaginary_wavenumber_per_cm": 73, "bonded_neighbours_Å": {"Pd52": "W65 2.49, 9 Pd at 2.68 to 2.87", "Pd53": "9 Pd at 2.68 to 2.84, W65 2.94", "W65": "F67 1.84, F70 1.87, F69 1.88, F68 1.89, F71 1.93, Pd52 2.49, Pd53 2.94", "F66": "Pd64 2.20, Pd63 2.26"}, "bader_charges_e": {"Pd52": -0.06, "Pd53": -0.06, "W65": 2.96, "F66": -0.66, "sum over the atoms from the gas": -0.75}, "moments_muB": {"cell": 25.18, "Pd52": 0.1, "Pd53": 0.2, "W65": -0.06, "F66": 0.07}, "work_function_eV": 6.07, "dipole_e_Å": -0.47, "other_bonds_since_the_reactants": "Pd49–F71, Pd52–W65, Pd63–F66 and Pd64–F66 formed"}, {"state": "the path's end", "is": "a minimum", "energy_eV": 0.14, "lengths_Å": {"W65–F66": 3.6, "W65–Pd53": 2.67, "F66–Pd52": 2.37}, "bonded_neighbours_Å": {"Pd52": "9 Pd at 2.69 to 2.88, W65 2.72", "Pd53": "W65 2.67, 9 Pd at 2.69 to 2.81", "W65": "F67 1.87, F71 1.88, F69 1.88, F68 1.90, F70 1.90, Pd53 2.67, Pd56 2.68, Pd52 2.72", "F66": "Pd63 2.16, Pd64 2.17"}, "bader_charges_e": {"Pd52": 0.07, "Pd53": -0.05, "W65": 2.93, "F66": -0.63, "sum over the atoms from the gas": -0.78}, "moments_muB": {"cell": 24.85, "Pd52": 0.19, "Pd53": 0.16, "W65": -0.06, "F66": 0.09}, "work_function_eV": 6.42, "dipole_e_Å": -0.67, "other_bonds_since_the_reactants": "Pd52–W65, Pd56–W65, Pd63–F66 and Pd64–F66 formed"}]}, "structures": {"about": "Positions in Å of the reacting groups and the atoms that hold them, with the vacuum along +z. The slab is periodic in its plane, so two bonded atoms may be printed a cell apart. The minima and saddles are r²SCAN+rVV10's.", "the path's start": "Pd49 0.00 6.36 12.73; Pd52 1.37 3.98 12.82; Pd53 2.76 6.37 12.71; Pd56 4.12 3.98 12.73; Pd63 -0.01 1.57 12.71; Pd64 -1.38 3.97 12.73; W65 1.33 4.00 15.67; F66 -0.44 3.67 15.09; F67 0.67 3.03 17.10; F68 3.11 4.32 15.11; F69 1.86 2.27 15.15; F70 1.97 5.00 17.09; F71 0.81 5.73 15.12", "the saddle": "Pd49 -0.04 6.37 12.70; Pd52 1.43 3.98 12.75; Pd53 2.74 6.32 12.83; Pd56 4.17 3.95 12.70; Pd63 -0.02 1.53 12.76; Pd64 -1.44 3.97 12.73; W65 1.99 4.61 15.09; F66 -0.28 3.09 14.37; F67 1.18 4.34 16.73; F68 3.86 4.42 15.12; F69 2.19 2.74 15.20; F70 2.57 6.29 15.68; F71 0.37 5.64 14.86", "the path's end": "Pd49 -0.02 6.37 12.73; Pd52 1.43 4.00 12.81; Pd53 2.76 6.34 12.78; Pd56 4.12 3.98 12.78; Pd63 -0.01 1.51 12.72; Pd64 -1.45 4.00 12.72; W65 2.84 4.83 14.98; F66 -0.21 3.05 14.23; F67 2.80 4.80 16.85; F68 4.68 4.44 15.21; F69 2.48 2.99 15.18; F70 3.37 6.63 15.22; F71 1.06 5.40 15.18"}, "notes_on_the_results": {"doubts": ["r²SCAN+rVV10 makes this slab magnetic, which is probably an artefact of the functional, and an adsorbate that quenches its moments pays for that."]}, "run_times": ["search for the step's paths with the learned potential PET-MAD and D3(BJ) (71 atoms): 3,210 s on 16 vCPUs (AMD EPYC).", "first guesses at the step's saddles with the learned potential PET-MAD and D3(BJ) (71 atoms): 242 s on 16 vCPUs (AMD EPYC).", "searches for saddles and their ends with a learned potential, and not DFT, 3 runs (71 atoms): 29 to 186 s each on one shared H100.", "turning groups about their bonds, with no energies: 3 s on 4 vCPUs (AMD EPYC).", "relaxations with a learned potential, and not DFT, 2 runs (71 atoms): 29 to 32 s each on one shared H100.", "checks of the proposed structures with the learned potential PET-MAD and D3(BJ), 2 runs (71 atoms): 17 to 83 s each on 8 vCPUs (AMD EPYC).", "r²SCAN+rVV10 relaxation in our DFT code, with the learned potential PET-MAD choosing the steps (64 atoms): 410 s on 16 vCPUs (AMD EPYC).", "r²SCAN+rVV10 single point in our DFT code, with a search for lower electronic states (64 atoms): 490 s on 16 vCPUs (AMD EPYC).", "r²SCAN+rVV10 relaxation of a molecule in our DFT code, with the learned potential PET-MAD choosing the steps (7 atoms): 19 s on 8 vCPUs (AMD EPYC).", "r²SCAN+rVV10 single point of a molecule in our DFT code, with a search for lower electronic states (7 atoms): 31 s on 8 vCPUs (AMD EPYC).", "r²SCAN+rVV10 search for saddles and their ends in our DFT code, with the learned potential PET-MAD choosing the steps (71 atoms): 9,146 s on 32 vCPUs (AMD EPYC).", "r²SCAN+rVV10 single point in our DFT code, with a search for lower electronic states, 10 runs (71 atoms): 253 to 937 s each on 32 vCPUs (AMD EPYC, Intel Xeon).", "r²SCAN+rVV10 relaxation in our DFT code, with the learned potential PET-MAD choosing the steps, 7 runs (71 atoms): 358 to 1,071 s each on 32 vCPUs (AMD EPYC, Intel Xeon).", "search for the lowest product with the learned potential PET-MAD and D3(BJ) (71 atoms): 358 s on 16 vCPUs (AMD EPYC).", "rev-vdW-DF2 single point in our DFT code, with a search for lower electronic states (71 atoms): 164 s on 32 vCPUs (AMD EPYC).", "RPBE single point in our DFT code, with a search for lower electronic states (71 atoms): 174 s on 32 vCPUs (AMD EPYC).", "rev-vdW-DF2 single point of a molecule in our DFT code, with a search for lower electronic states (7 atoms): 14 s on 8 vCPUs (AMD EPYC).", "RPBE single point of a molecule in our DFT code, with a search for lower electronic states (7 atoms): 11 s on 8 vCPUs (AMD EPYC).", "rev-vdW-DF2 single point in our DFT code, with a search for lower electronic states (64 atoms): 230 s on 16 vCPUs (AMD EPYC).", "RPBE single point in our DFT code, with a search for lower electronic states (64 atoms): 404 s on 16 vCPUs (Intel Xeon).", "rev-vdW-DF2 single points on 3 structures in our DFT code, with a search for lower electronic states (71 atoms): 527 s on 32 vCPUs (AMD EPYC).", "RPBE single points on 3 structures in our DFT code, with a search for lower electronic states (71 atoms): 1,306 s on 32 vCPUs (Intel Xeon).", "r²SCAN+rVV10 force constants by finite differences in our DFT code, 3 runs (71 atoms): 2,588 to 3,075 s each on 32 vCPUs (AMD EPYC).", "r²SCAN+rVV10 force constants by finite differences in our DFT code (7 atoms): 131 s on 8 vCPUs (AMD EPYC).", "r²SCAN+rVV10 force constants by finite differences in our DFT code (64 atoms): 2,509 s on 16 vCPUs (Intel Xeon)."]}